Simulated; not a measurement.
{"formula": "Na2Cu3(C9H9O3)2(N3)6", "space_group": "P-1", "property": "a calculation that gave no result", "of": {"calculation": "magnetocrystalline anisotropy", "settings": {"functional": "r2SCAN", "self-consistent": false}}, "method": {"name": "magnetocrystalline anisotropy, for the crystal as relaxed in r²SCAN+rVV10", "program": "dft"}, "notes": ["The remaining notes are on the crystal's structure and ground state.", "r²SCAN makes azides too stable beside N₂. So an azide can seem stable though the real one would release energy by giving off N₂.", "Without a U, the gap in r²SCAN+rVV10 of a compound with moments on an open d shell can be several times too narrow.", "r²SCAN+rVV10 can choose the wrong magnetic order, or give one to a crystal that really has none."], "caution": "The crystal's structure or ground state is in some doubt; see the notes after the results.", "structure": {"cell": {"a": 8.945, "b": 9.205, "c": 10.497, "alpha": 62.95, "beta": 69.78, "gamma": 66.97}, "sites": [["Na", "2i", 0.3253, 0.8979, 0.1411], ["Cu", "1a", 0, 0, 0], ["Cu", "2i", 0.0485, 0.549, 0.102], ["C", "2i", 0.0352, 0.1408, 0.3088], ["C", "2i", 0.0409, 0.8764, 0.7811], ["C", "2i", 0.0508, 0.7522, 0.615], ["C", "2i", 0.2095, 0.7809, 0.7881], ["C", "2i", 0.2182, 0.6589, 0.623], ["C", "2i", 0.2912, 0.0529, 0.3876], ["C", "2i", 0.2954, 0.7887, 0.8753], ["C", "2i", 0.2959, 0.6734, 0.7066], ["C", "2i", 0.4634, 0.9392, 0.3566], ["O", "2i", 0.05, 0.0237, 0.1486], ["O", "2i", 0.1962, 0.0467, 0.3047], ["O", "2i", 0.2387, 0.8721, 0.9569], ["N", "2i", 0.0638, 0.2658, 0.8294], ["N", "2i", 0.1028, 0.2891, 0.7011], ["N", "2i", 0.1403, 0.3969, 0.9893], ["N", "2i", 0.1448, 0.3028, 0.5805], ["N", "2i", 0.2509, 0.4704, 0.1722], ["N", "2i", 0.2697, 0.2919, 0.9815], ["N", "2i", 0.272, 0.5453, 0.2294], ["N", "2i", 0.2992, 0.6136, 0.2844], ["N", "2i", 0.3937, 0.1886, 0.9734], ["H", "2i", 0.0086, 0.2614, 0.4517], ["H", "2i", 0.2324, 0.0083, 0.5035], ["H", "2i", 0.283, 0.577, 0.5607], ["H", "2i", 0.2904, 0.1845, 0.3527], ["H", "2i", 0.4266, 0.7134, 0.8698], ["H", "2i", 0.4241, 0.6017, 0.7131], ["H", "2i", 0.4611, 0.8086, 0.3916], ["H", "2i", 0.4558, 0.0639, 0.5841], ["H", "2i", 0.4806, 0.0152, 0.7598]], "relaxed_in": "r²SCAN+rVV10", "starting_structure": "a measured one from the Crystallography Open Database"}, "ground_state": {"method": "r²SCAN+rVV10", "program": "dft", "energy_above_hull_meV_per_atom": 374, "magnetic_order": "ferromagnetic", "kind_of_order_is_decided_in_this_method": false}, "notes_on_the_results": {"notes": ["The anisotropy is not settled, since second variation couldn't be solved, and self-consistent runs alone aren't made for an order of so low a symmetry. The finest k-mesh has 27 points, with a smearing of 0.05 eV.", "The remaining notes are on the crystal's structure and ground state.", "Its volume ends 6% smaller than in the measured structure from which it began. The calculation leaves out thermal and zero-point expansion.", "The magnetic order is undecided, since the lowest states are too close to rank with confidence."]}, "run_times": {"this_calculation": ["r²SCAN single point with force-theorem magnetic anisotropy, stopped by an error (65 atoms, 3×3×3 k-mesh, spin-polarised): 3.6 min on 16 vCPUs (AMD EPYC).", "r²SCAN single point (65 atoms, 3×3×3 k-mesh, spin-polarised): 69 s on 16 vCPUs (AMD EPYC).", "pymatgen, Ewald sums of magnetic dipoles: 1 s on 4 vCPUs (AMD EPYC).", "Together these used 76 vCPU-minutes."]}}